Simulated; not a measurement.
{"formula": "Sm2O3", "space_group": "C2/m", "property": "the gap in a hybrid whose exact exchange follows the crystal's screening at every distance", "method": {"name": "a range-separated dielectric-dependent hybrid, starting from the crystal as relaxed in r²SCAN", "program": "dft", "run_in": "DD-RSH-CAM", "in_general": "DD-RSH-CAM (Chen et al., 2018, Phys. Rev. Materials 2, 073803) has full exact exchange at short range, and at long range a share 1/ε∞, by r²SCAN. Elements beyond Ni bring spin–orbit coupling, except beside some lanthanides. Zero-point motion is omitted. On 37 semiconductors without O or Cu, at measured cells, its mean error was 0.16 eV, and plain HSE06's 0.22. Many oxides' gaps are 0.5 to 1 eV too wide. The DFT code gives the permittivity, the screening and the levels. Our own scripts fit the range, and find the band edges, taking levels between the k-mesh's points from a like hybrid of shorter range.", "caveats": ["Our PAW files hold the 4f electrons of Sm in the core, as those of a trivalent ion, so its 4f moments and levels are left out unless a method treats that shell by name."]}, "notes": ["The DFT code calculated the crystal as relaxed in r²SCAN, with no atom moved, and made its orbitals self-consistent in the dielectric-dependent hybrid DD-RSH-CAM. Here its share of exact exchange falls from 100% at short range to 23.6% at long range, and the rest is PBE's. The share is half way down when two electrons are 0.35 Å apart.", "The 4f electrons of Sm are held in the core, so this is the gap between the other bands, and any 4f level inside it is missed. The hybrid's stated error wasn't measured on such crystals.", "The DFT code can't include spin–orbit coupling with that core."], "structure": {"cell": {"a": 14.233, "b": 3.614, "c": 8.856, "beta": 99.92}, "sites": [["Sm", "4i", 0.1348, 0, 0.4879], ["Sm", "4i", 0.1904, 0, 0.1377], ["Sm", "4i", 0.4663, 0, 0.188], ["O", "2a", 0, 0, 0], ["O", "4i", 0.027, 0, 0.6558], ["O", "4i", 0.2963, 0, 0.3744], ["O", "4i", 0.3248, 0, 0.0279], ["O", "4i", 0.3712, 0, 0.7155]], "relaxed_in": "r²SCAN", "starting_structure": "a measured one from the Crystallography Open Database"}, "values": {"band_gap_by_DD-RSH-CAM_in_eV": 6.47, "excess_of_the_least_direct_gap_over_the_band_gap_by_DD-RSH-CAM_in_eV": 0.16, "electronic_permittivity_by_r²SCAN": 4.24, "inverse_range_of_the_screening_in_Å⁻¹": 1.37}, "notes_on_the_results": {"notes": ["The share at long range is the inverse of the electronic permittivity, which by perturbation theory in r²SCAN is 4.24, the mean of the principal values 4.12, 4.30 and 4.30.", "The inverse range, μ = 1.37 Å⁻¹, is fitted to the screening, as calculated at 942 wavevectors in the random-phase approximation on r²SCAN's bands.", "Band gap in DD-RSH-CAM, without spin–orbit coupling: 6.47 eV, indirect, from Γ to the zone-boundary point k = (1, 0, 0). The least direct gap is 6.63 eV, at a point near k = (0.88, 0, −0.06). Here k is in the reciprocal axes of the conventional cell."]}, "run_times": {"this_calculation": ["r²SCAN DFPT permittivity and Born charges with their ground state (15 atoms, 60 k-points, 80-point k-mesh for the field's response in a reduced basis): 2.2 min on 16 vCPUs (Intel Xeon).", "RPA@r²SCAN dielectric matrix at one q-point with its ground state (15 atoms, 3 k-points, 936 empty bands, 150 eV screening cutoff): 9 s on 16 vCPUs (AMD EPYC).", "DD-RSH-CAM single point (15 atoms, 25 k-points): 24 s on 16 vCPUs (AMD EPYC).", "DD-RSH-CAM's screened stand-in single point with band energies (15 atoms, 25 k-points, bands at 8 k-points): 2.2 min on 16 vCPUs (AMD EPYC).", "Together these used 79 vCPU-minutes."]}}